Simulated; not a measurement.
{"series": "H₂ splitting across B–O in amorphous films", "what_changes": "the film", "about": "These values are gathered from the members' own records, and the series may have further members that aren't given here. A pair of members is compared in the methods that have both. The methods disagree on it if two put it in opposite orders, each by more than any stated margin, and it's otherwise too close to tell if one is within that margin. Signs are counted likewise. A percentage is null where the mean size is within the margin. Agreement between methods doesn't show that they're right.", "quantities": [{"quantity": "the lowest top over the free gas, in eV", "methods_and_checks": ["Plane-wave PAW DFT in VASP 6.6.1, at Γ, in periodic amorphous cells with no surface, which a learned potential quenched or annealed and DFT relaxed. The learned potential PET-MAD searched the bonds, and r²SCAN+rVV10 repeated a few. The other methods are single points at its structures. A molecule H–Y splits across a bond M–X, to give M–Y and X–H. It reacts, with no second one to help it, and energies have no zero-point term. A top is a path's highest saddle, and its barrier counts from the lowest minimum found before it, inside the film. A lowest value is among the few bonds that DFT repeated, and a typical one is a mean over about three near the potential's median. Energies over the free gas include the strain of making room in a cell of fixed volume, which a surface would spare, and which can outweigh the bonds' own energies in a dense film or for a large molecule. At a metal, Y usually ends among several cations, of which M is only one and needn't be the nearest, so a film's different bonds can give much the same products. In a silicate X may have no second Si, so that the reaction there cuts no bridge between two Si. These reactions missed our thin check against measurements: the lowest energies of reaction were about 1.1 eV (530%) too low, the measured ones lay between our lowest and typical ones, and one of three orders was wrong. In small molecules all four functionals put such tops about 0.2 eV (15%) under CCSD(T)'s, so their agreement doesn't bound the error. A typical value is also unsure by about 0.2 eV (11 to 27%), from the choice of bonds. In films with a metal, a harder search moved values by up to 0.4 eV (about half their size), and a large molecule's typical ones by far more."], "members": [{"member": "borophosphosilicate glass with three B and two P to 14 Si", "note": "M and X stay bonded.", "r²SCAN+rVV10": 0.85, "r²SCAN": 0.95, "rev-vdW-DF2": 0.87, "PBE0-D3(BJ)": 0.83}, {"member": "borosilicate glass with four B to 15 Si", "r²SCAN+rVV10": 1.79, "r²SCAN": 1.87, "rev-vdW-DF2": 1.76, "PBE0-D3(BJ)": 1.74}], "agreement": {"margin": 0.1, "all methods": {"on_each_member's_sign": {"agree": 2, "disagree": 0}, "on_each_pair's_order": {"agree": 1, "disagree": 0}}, "r²SCAN against r²SCAN+rVV10": {"on_each_member's_sign": {"agree": 2, "disagree": 0}, "on_each_pair's_order": {"agree": 1, "disagree": 0}, "mean_difference": 0.09, "mean_absolute_difference_as_percent_of_the_mean_size": 6.8, "mean_absolute_difference_in_changes_between_members_as_percent_of_their_mean_size": 2.1}, "rev-vdW-DF2 against r²SCAN+rVV10": {"on_each_member's_sign": {"agree": 2, "disagree": 0}, "on_each_pair's_order": {"agree": 1, "disagree": 0}, "mean_difference": -0.005, "mean_absolute_difference_as_percent_of_the_mean_size": 1.9, "mean_absolute_difference_in_changes_between_members_as_percent_of_their_mean_size": 5.3}, "PBE0-D3(BJ) against r²SCAN+rVV10": {"on_each_member's_sign": {"agree": 2, "disagree": 0}, "on_each_pair's_order": {"agree": 1, "disagree": 0}, "mean_difference": -0.035, "mean_absolute_difference_as_percent_of_the_mean_size": 2.7, "mean_absolute_difference_in_changes_between_members_as_percent_of_their_mean_size": 3.2}}}, {"quantity": "the barrier at the bond with the lowest top, in eV", "methods_and_checks": ["Plane-wave PAW DFT in VASP 6.6.1, at Γ, in periodic amorphous cells with no surface, which a learned potential quenched or annealed and DFT relaxed. The learned potential PET-MAD searched the bonds, and r²SCAN+rVV10 repeated a few. The other methods are single points at its structures. A molecule H–Y splits across a bond M–X, to give M–Y and X–H. It reacts, with no second one to help it, and energies have no zero-point term. A top is a path's highest saddle, and its barrier counts from the lowest minimum found before it, inside the film. A lowest value is among the few bonds that DFT repeated, and a typical one is a mean over about three near the potential's median. Energies over the free gas include the strain of making room in a cell of fixed volume, which a surface would spare, and which can outweigh the bonds' own energies in a dense film or for a large molecule. At a metal, Y usually ends among several cations, of which M is only one and needn't be the nearest, so a film's different bonds can give much the same products. In a silicate X may have no second Si, so that the reaction there cuts no bridge between two Si. These reactions missed our thin check against measurements: the lowest energies of reaction were about 1.1 eV (530%) too low, the measured ones lay between our lowest and typical ones, and one of three orders was wrong. In small molecules all four functionals put such tops about 0.2 eV (15%) under CCSD(T)'s, so their agreement doesn't bound the error. A typical value is also unsure by about 0.2 eV (11 to 27%), from the choice of bonds. In films with a metal, a harder search moved values by up to 0.4 eV (about half their size), and a large molecule's typical ones by far more."], "members": [{"member": "borophosphosilicate glass with three B and two P to 14 Si", "note": "M and X stay bonded.", "r²SCAN+rVV10": 0.72, "r²SCAN": 0.71, "rev-vdW-DF2": 0.67, "PBE0-D3(BJ)": 0.69}, {"member": "borosilicate glass with four B to 15 Si", "r²SCAN+rVV10": 1.86, "r²SCAN": 1.86, "rev-vdW-DF2": 1.8, "PBE0-D3(BJ)": 1.82}], "agreement": {"margin": 0.1, "all methods": {"on_each_member's_sign": {"agree": 2, "disagree": 0}, "on_each_pair's_order": {"agree": 1, "disagree": 0}}, "r²SCAN against r²SCAN+rVV10": {"on_each_member's_sign": {"agree": 2, "disagree": 0}, "on_each_pair's_order": {"agree": 1, "disagree": 0}, "mean_difference": -0.005, "mean_absolute_difference_as_percent_of_the_mean_size": 0.4, "mean_absolute_difference_in_changes_between_members_as_percent_of_their_mean_size": 0.9}, "rev-vdW-DF2 against r²SCAN+rVV10": {"on_each_member's_sign": {"agree": 2, "disagree": 0}, "on_each_pair's_order": {"agree": 1, "disagree": 0}, "mean_difference": -0.055, "mean_absolute_difference_as_percent_of_the_mean_size": 4.3, "mean_absolute_difference_in_changes_between_members_as_percent_of_their_mean_size": 0.9}, "PBE0-D3(BJ) against r²SCAN+rVV10": {"on_each_member's_sign": {"agree": 2, "disagree": 0}, "on_each_pair's_order": {"agree": 1, "disagree": 0}, "mean_difference": -0.035, "mean_absolute_difference_as_percent_of_the_mean_size": 2.7, "mean_absolute_difference_in_changes_between_members_as_percent_of_their_mean_size": 0.9}}}, {"quantity": "the lowest energy of reaction, in eV", "methods_and_checks": ["Plane-wave PAW DFT in VASP 6.6.1, at Γ, in periodic amorphous cells with no surface, which a learned potential quenched or annealed and DFT relaxed. The learned potential PET-MAD searched the bonds, and r²SCAN+rVV10 repeated a few. The other methods are single points at its structures. A molecule H–Y splits across a bond M–X, to give M–Y and X–H. It reacts, with no second one to help it, and energies have no zero-point term. A top is a path's highest saddle, and its barrier counts from the lowest minimum found before it, inside the film. A lowest value is among the few bonds that DFT repeated, and a typical one is a mean over about three near the potential's median. Energies over the free gas include the strain of making room in a cell of fixed volume, which a surface would spare, and which can outweigh the bonds' own energies in a dense film or for a large molecule. At a metal, Y usually ends among several cations, of which M is only one and needn't be the nearest, so a film's different bonds can give much the same products. In a silicate X may have no second Si, so that the reaction there cuts no bridge between two Si. These reactions missed our thin check against measurements: the lowest energies of reaction were about 1.1 eV (530%) too low, the measured ones lay between our lowest and typical ones, and one of three orders was wrong. In small molecules all four functionals put such tops about 0.2 eV (15%) under CCSD(T)'s, so their agreement doesn't bound the error. A typical value is also unsure by about 0.2 eV (11 to 27%), from the choice of bonds. In films with a metal, a harder search moved values by up to 0.4 eV (about half their size), and a large molecule's typical ones by far more."], "members": [{"member": "borophosphosilicate glass with three B and two P to 14 Si", "r²SCAN+rVV10": 0.38, "r²SCAN": 0.48, "rev-vdW-DF2": 0.42, "PBE0-D3(BJ)": 0.32}, {"member": "borosilicate glass with four B to 15 Si", "r²SCAN+rVV10": 0.36, "r²SCAN": 0.44, "rev-vdW-DF2": 0.36, "PBE0-D3(BJ)": 0.31}], "agreement": {"margin": 0.1, "all methods": {"on_each_member's_sign": {"agree": 2, "disagree": 0}, "on_each_pair's_order": {"agree": 0, "disagree": 0, "too_close_to_tell": 1}}, "r²SCAN against r²SCAN+rVV10": {"on_each_member's_sign": {"agree": 2, "disagree": 0}, "on_each_pair's_order": {"agree": 0, "disagree": 0, "too_close_to_tell": 1}, "mean_difference": 0.09, "mean_absolute_difference_as_percent_of_the_mean_size": 24.3, "mean_absolute_difference_in_changes_between_members_as_percent_of_their_mean_size": null}, "rev-vdW-DF2 against r²SCAN+rVV10": {"on_each_member's_sign": {"agree": 2, "disagree": 0}, "on_each_pair's_order": {"agree": 0, "disagree": 0, "too_close_to_tell": 1}, "mean_difference": 0.02, "mean_absolute_difference_as_percent_of_the_mean_size": 5.4, "mean_absolute_difference_in_changes_between_members_as_percent_of_their_mean_size": null}, "PBE0-D3(BJ) against r²SCAN+rVV10": {"on_each_member's_sign": {"agree": 2, "disagree": 0}, "on_each_pair's_order": {"agree": 0, "disagree": 0, "too_close_to_tell": 1}, "mean_difference": -0.055, "mean_absolute_difference_as_percent_of_the_mean_size": 14.9, "mean_absolute_difference_in_changes_between_members_as_percent_of_their_mean_size": null}}}, {"quantity": "a typical top over the free gas, in eV", "methods_and_checks": ["Plane-wave PAW DFT in VASP 6.6.1, at Γ, in periodic amorphous cells with no surface, which a learned potential quenched or annealed and DFT relaxed. The learned potential PET-MAD searched the bonds, and r²SCAN+rVV10 repeated a few. The other methods are single points at its structures. A molecule H–Y splits across a bond M–X, to give M–Y and X–H. It reacts, with no second one to help it, and energies have no zero-point term. A top is a path's highest saddle, and its barrier counts from the lowest minimum found before it, inside the film. A lowest value is among the few bonds that DFT repeated, and a typical one is a mean over about three near the potential's median. Energies over the free gas include the strain of making room in a cell of fixed volume, which a surface would spare, and which can outweigh the bonds' own energies in a dense film or for a large molecule. At a metal, Y usually ends among several cations, of which M is only one and needn't be the nearest, so a film's different bonds can give much the same products. In a silicate X may have no second Si, so that the reaction there cuts no bridge between two Si. These reactions missed our thin check against measurements: the lowest energies of reaction were about 1.1 eV (530%) too low, the measured ones lay between our lowest and typical ones, and one of three orders was wrong. In small molecules all four functionals put such tops about 0.2 eV (15%) under CCSD(T)'s, so their agreement doesn't bound the error. A typical value is also unsure by about 0.2 eV (11 to 27%), from the choice of bonds. In films with a metal, a harder search moved values by up to 0.4 eV (about half their size), and a large molecule's typical ones by far more."], "members": [{"member": "borophosphosilicate glass with three B and two P to 14 Si", "note": "It's over 3 bonds. M and X stay bonded at 1 of them.", "r²SCAN+rVV10": 2.12, "r²SCAN": 2.22, "rev-vdW-DF2": 2.08, "PBE0-D3(BJ)": 2.08}, {"member": "borosilicate glass with four B to 15 Si", "note": "It's over 3 bonds. M and X stay bonded at 2 of them.", "r²SCAN+rVV10": 2.05, "r²SCAN": 2.14, "rev-vdW-DF2": 2.02, "PBE0-D3(BJ)": 2.0}], "agreement": {"margin": 0.1, "all methods": {"on_each_member's_sign": {"agree": 2, "disagree": 0}, "on_each_pair's_order": {"agree": 0, "disagree": 0, "too_close_to_tell": 1}}, "r²SCAN against r²SCAN+rVV10": {"on_each_member's_sign": {"agree": 2, "disagree": 0}, "on_each_pair's_order": {"agree": 0, "disagree": 0, "too_close_to_tell": 1}, "mean_difference": 0.095, "mean_absolute_difference_as_percent_of_the_mean_size": 4.6, "mean_absolute_difference_in_changes_between_members_as_percent_of_their_mean_size": null}, "rev-vdW-DF2 against r²SCAN+rVV10": {"on_each_member's_sign": {"agree": 2, "disagree": 0}, "on_each_pair's_order": {"agree": 0, "disagree": 0, "too_close_to_tell": 1}, "mean_difference": -0.035, "mean_absolute_difference_as_percent_of_the_mean_size": 1.7, "mean_absolute_difference_in_changes_between_members_as_percent_of_their_mean_size": null}, "PBE0-D3(BJ) against r²SCAN+rVV10": {"on_each_member's_sign": {"agree": 2, "disagree": 0}, "on_each_pair's_order": {"agree": 0, "disagree": 0, "too_close_to_tell": 1}, "mean_difference": -0.045, "mean_absolute_difference_as_percent_of_the_mean_size": 2.2, "mean_absolute_difference_in_changes_between_members_as_percent_of_their_mean_size": null}}}, {"quantity": "a typical barrier, in eV", "methods_and_checks": ["Plane-wave PAW DFT in VASP 6.6.1, at Γ, in periodic amorphous cells with no surface, which a learned potential quenched or annealed and DFT relaxed. The learned potential PET-MAD searched the bonds, and r²SCAN+rVV10 repeated a few. The other methods are single points at its structures. A molecule H–Y splits across a bond M–X, to give M–Y and X–H. It reacts, with no second one to help it, and energies have no zero-point term. A top is a path's highest saddle, and its barrier counts from the lowest minimum found before it, inside the film. A lowest value is among the few bonds that DFT repeated, and a typical one is a mean over about three near the potential's median. Energies over the free gas include the strain of making room in a cell of fixed volume, which a surface would spare, and which can outweigh the bonds' own energies in a dense film or for a large molecule. At a metal, Y usually ends among several cations, of which M is only one and needn't be the nearest, so a film's different bonds can give much the same products. In a silicate X may have no second Si, so that the reaction there cuts no bridge between two Si. These reactions missed our thin check against measurements: the lowest energies of reaction were about 1.1 eV (530%) too low, the measured ones lay between our lowest and typical ones, and one of three orders was wrong. In small molecules all four functionals put such tops about 0.2 eV (15%) under CCSD(T)'s, so their agreement doesn't bound the error. A typical value is also unsure by about 0.2 eV (11 to 27%), from the choice of bonds. In films with a metal, a harder search moved values by up to 0.4 eV (about half their size), and a large molecule's typical ones by far more."], "members": [{"member": "borophosphosilicate glass with three B and two P to 14 Si", "note": "It's over 3 bonds. M and X stay bonded at 1 of them.", "r²SCAN+rVV10": 2.22, "r²SCAN": 2.23, "rev-vdW-DF2": 2.16, "PBE0-D3(BJ)": 2.19}, {"member": "borosilicate glass with four B to 15 Si", "note": "It's over 3 bonds. M and X stay bonded at 2 of them.", "r²SCAN+rVV10": 1.94, "r²SCAN": 1.95, "rev-vdW-DF2": 1.92, "PBE0-D3(BJ)": 1.9}], "agreement": {"margin": 0.1, "all methods": {"on_each_member's_sign": {"agree": 2, "disagree": 0}, "on_each_pair's_order": {"agree": 1, "disagree": 0}}, "r²SCAN against r²SCAN+rVV10": {"on_each_member's_sign": {"agree": 2, "disagree": 0}, "on_each_pair's_order": {"agree": 1, "disagree": 0}, "mean_difference": 0.01, "mean_absolute_difference_as_percent_of_the_mean_size": 0.5, "mean_absolute_difference_in_changes_between_members_as_percent_of_their_mean_size": 0.0}, "rev-vdW-DF2 against r²SCAN+rVV10": {"on_each_member's_sign": {"agree": 2, "disagree": 0}, "on_each_pair's_order": {"agree": 1, "disagree": 0}, "mean_difference": -0.04, "mean_absolute_difference_as_percent_of_the_mean_size": 1.9, "mean_absolute_difference_in_changes_between_members_as_percent_of_their_mean_size": 14.3}, "PBE0-D3(BJ) against r²SCAN+rVV10": {"on_each_member's_sign": {"agree": 2, "disagree": 0}, "on_each_pair's_order": {"agree": 1, "disagree": 0}, "mean_difference": -0.035, "mean_absolute_difference_as_percent_of_the_mean_size": 1.7, "mean_absolute_difference_in_changes_between_members_as_percent_of_their_mean_size": 3.6}}}, {"quantity": "a typical energy of reaction, in eV", "methods_and_checks": ["Plane-wave PAW DFT in VASP 6.6.1, at Γ, in periodic amorphous cells with no surface, which a learned potential quenched or annealed and DFT relaxed. The learned potential PET-MAD searched the bonds, and r²SCAN+rVV10 repeated a few. The other methods are single points at its structures. A molecule H–Y splits across a bond M–X, to give M–Y and X–H. It reacts, with no second one to help it, and energies have no zero-point term. A top is a path's highest saddle, and its barrier counts from the lowest minimum found before it, inside the film. A lowest value is among the few bonds that DFT repeated, and a typical one is a mean over about three near the potential's median. Energies over the free gas include the strain of making room in a cell of fixed volume, which a surface would spare, and which can outweigh the bonds' own energies in a dense film or for a large molecule. At a metal, Y usually ends among several cations, of which M is only one and needn't be the nearest, so a film's different bonds can give much the same products. In a silicate X may have no second Si, so that the reaction there cuts no bridge between two Si. These reactions missed our thin check against measurements: the lowest energies of reaction were about 1.1 eV (530%) too low, the measured ones lay between our lowest and typical ones, and one of three orders was wrong. In small molecules all four functionals put such tops about 0.2 eV (15%) under CCSD(T)'s, so their agreement doesn't bound the error. A typical value is also unsure by about 0.2 eV (11 to 27%), from the choice of bonds. In films with a metal, a harder search moved values by up to 0.4 eV (about half their size), and a large molecule's typical ones by far more."], "members": [{"member": "borophosphosilicate glass with three B and two P to 14 Si", "note": "It's over 3 bonds. M and X stay bonded at 1 of them.", "r²SCAN+rVV10": 0.85, "r²SCAN": 0.95, "rev-vdW-DF2": 0.86, "PBE0-D3(BJ)": 0.8}, {"member": "borosilicate glass with four B to 15 Si", "note": "It's over 3 bonds. M and X stay bonded at 2 of them.", "r²SCAN+rVV10": 0.95, "r²SCAN": 1.05, "rev-vdW-DF2": 0.93, "PBE0-D3(BJ)": 0.89}], "agreement": {"margin": 0.1, "all methods": {"on_each_member's_sign": {"agree": 2, "disagree": 0}, "on_each_pair's_order": {"agree": 0, "disagree": 0, "too_close_to_tell": 1}}, "r²SCAN against r²SCAN+rVV10": {"on_each_member's_sign": {"agree": 2, "disagree": 0}, "on_each_pair's_order": {"agree": 0, "disagree": 0, "too_close_to_tell": 1}, "mean_difference": 0.1, "mean_absolute_difference_as_percent_of_the_mean_size": 11.1, "mean_absolute_difference_in_changes_between_members_as_percent_of_their_mean_size": null}, "rev-vdW-DF2 against r²SCAN+rVV10": {"on_each_member's_sign": {"agree": 2, "disagree": 0}, "on_each_pair's_order": {"agree": 0, "disagree": 0, "too_close_to_tell": 1}, "mean_difference": -0.005, "mean_absolute_difference_as_percent_of_the_mean_size": 1.7, "mean_absolute_difference_in_changes_between_members_as_percent_of_their_mean_size": null}, "PBE0-D3(BJ) against r²SCAN+rVV10": {"on_each_member's_sign": {"agree": 2, "disagree": 0}, "on_each_pair's_order": {"agree": 0, "disagree": 0, "too_close_to_tell": 1}, "mean_difference": -0.055, "mean_absolute_difference_as_percent_of_the_mean_size": 6.1, "mean_absolute_difference_in_changes_between_members_as_percent_of_their_mean_size": null}}}]}